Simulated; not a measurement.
{"formula": "NiIr2Pt", "space_group": "Pmm2", "property": "orbital make-up of the electronic states", "method": {"name": "r²SCAN, with Löwdin's projections of the states", "program": "our DFT code", "known_error": "In our tests on 61 crystals, our DFT code and VASP agreed within 0.05 eV on a centre and 1 point on a share nine times in ten, but another choice of orbitals often changes a share by 10 to 60% of itself, and typically moves a centre by 0.1 eV, or by 0.3 for an early metal's d and 0.7 for a metal's p."}, "notes": ["Our DFT code projects the states on free atoms' orbitals, made orthogonal by Löwdin's method, and our own script averages over energy, so counts and shares are approximate.", "A shell's centre is the mean energy of the middle 80% of its filled states, over all its element's atoms, and its marks are the means around their 10% and 90% points. Its count includes its share of the bonds, so a formally empty shell has one too.", "Energies are from the Fermi level, and states are counted down to −12 eV. A shell may have gaps between its marks, so its centre is a mean and needn't be a level. Weight in a distant band can pull a mark far out, and the centre too.", "Densities of states are of both spins, and are converged to about 5%, except beside narrow peaks and in dips. Those at the Fermi level are averaged over about 0.1 eV, so beside a steep edge they take in its tail.", "The rest of the states lies in shells that aren't named, such as most elements' outer s, or in no orbital, as between the atoms. Most metals' empty p shells aren't projected on, so their neighbours' counts and shares take in part of that weight.", "These states are calculated without spin–orbit coupling, which would split Ir 5d and Pt 5d."], "caution": "The crystal's structure or ground state is in some doubt; see the notes after the results.", "structure": {"cell": {"a": 2.714, "b": 3.76, "c": 5.36}, "sites": [["Ni", "1a", 0, 0, 0], ["Ir", "1a", 0, 0, 0.4828], ["Ir", "1d", 0.5, 0.5, 0.2462], ["Pt", "1d", 0.5, 0.5, 0.7556]], "relaxed_in": "r²SCAN", "starting_structure": "a calculated one from the Alexandria database"}, "values": {"filled_shells": {"Ni 3d": {"electrons_per_atom": 8.8, "centre_eV": -1.88, "lower_mark_eV": -4.1, "upper_mark_eV": -0.5}, "Ir 5d": {"electrons_per_atom": 7.8, "centre_eV": -3.91, "lower_mark_eV": -6.8, "upper_mark_eV": -0.9}, "Pt 5d": {"electrons_per_atom": 8.9, "centre_eV": -4.07, "lower_mark_eV": -6.6, "upper_mark_eV": -1.1}}, "states_at_the_fermi_level_per_eV_per_atom": 1.16, "mean_states_per_eV_per_atom_in_ranges_from_the_fermi_level": {"−1.5 to 0 eV": 1.29, "−0.3 to 0 eV": 1.15, "0 to 0.3 eV": 1.07, "0 to 1.5 eV": 0.85}, "shares_at_the_fermi_level_percent": {"Ir 5d": 49, "Ni 3d": 30, "Pt 5d": 17, "the rest": 4}, "states_at_the_fermi_level_per_eV_per_atom_of_its_element": {"Ni 3d": 1.39, "Ir 5d": 1.13, "Pt 5d": 0.77}}, "ground_state": {"method": "r²SCAN", "program": "our DFT code", "energy_above_hull_meV_per_atom": 72, "magnetic_order": "ferromagnetic", "kind_of_order_is_decided_in_this_method": false}, "notes_on_the_results": {"notes": ["Within 1.5 eV of the Fermi level the density of states, per eV and atom and averaged over about 0.1 eV, is highest (1.53) at −1.25 eV. Within 1.5 eV of the Fermi level it is lowest (0.30) at the upper end of that range.", "The remaining notes are on the crystal's structure and ground state.", "The magnetic order is undecided, since the lowest states are too close to rank with confidence. DFT often gives a metal weak moments that the real one lacks, so this one's may not be real."]}, "run_times": {"this_property": ["Our DFT code, r²SCAN single point with density of states, 2 runs (4 atoms, 5,184-point k-mesh for the density of states, spin-polarised): 62 s (910 k-points) and 1.7 min (2,800 k-points) on 16 vCPUs (Intel Xeon)."]}}